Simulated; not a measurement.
{"material": "amorphous SiO₂/largely crystalline HfO₂ with an oxide layer of 75% Te and 25% Dy", "family": "dipole layers between amorphous silica and largely crystalline hafnia", "design": {"dopant": "Te", "codopant": "Dy", "share": 25}, "added_cations_1e14_per_cm2": {"Dy": 1.81, "Te": 5.44}, "method": "Learned potentials made this structure. NEP89 quenched the two films, and PET-MAD relaxed them, and then, with every mass set to 25 u, melted the middle of the stack at 5000 K, held it at 3200 K for 4.5 ps, cooled it to 1400 K in 9 ps and then to 100 K, and relaxed it. r²SCAN in our DFT code at 500 eV (PAW, Γ point, dipole correction) then relaxed it for up to 12 steps, towards 0.12 eV/Å. Atoms tagged 0 stayed where the potentials put them, and those tagged 2 moved as one body. The undoped stacks' and crystalline oxides' values were calculated beforehand in our DFT code, with the same PAW files. A threshold shift is the vacuum step of a blank, which is the same stack with a layer of HfO₂, less this stack's. The learned potential is poor for open 4f shells, so it melted Y in place of Dy, and only the DFT relaxation tells the two apart. There Dy is trivalent, with its 4f electrons held in the core, so their levels are left out of the gap.", "check_against_measurements": "This method missed its check: for six elements, differences between mean shifts were 0.32 V off, where 0.25 was allowed and predicting no change gives 0.44. That supports a large change's direction, and not its size. The other quantities are unchecked. Measured with Dy alone, in other stacks: about −0.25 V from a 1 nm cap, of which an unknown share reached the interface (Van Elshocht et al., Journal of Vacuum Science and Technology B 27, 209, 2009). No measured shift was compared for Te.", "limits": "There is no silicon channel, gate metal or fixed charge, and the layer was put at the interface by hand. The potentials have no explicit long-range electrostatics. PET-MAD's energies favour large dipoles more than r²SCAN's do, so it probably exaggerates differences between layers. The slab's free faces can set its gap. The melt's height is fixed by an assumed volume for each oxide, which the added thickness mostly repeats.", "note": "This is one small glass. Its step scatters from glass to glass by 0.6 to 1.2 V, depending on the layer, so only the mean of many is a prediction. A state's shares are as our DFT code divides it among the atoms, and another division would give other shares.", "caution": "Some of these results are doubtful; see the notes after them.", "zero_of_the_shifts": "The blank only adds HfO₂ to HfO₂, which should shift nothing, yet its vacuum step lies 0.26 ± 0.05 V from that of the stack with no layer, for an unknown cause. So the zero of these shifts is unsure by about that much, and those from the blank were mostly more negative than the measured ones.", "threshold_shift_of_all_cells_V": {"mean": -0.775, "standard_error": 0.076, "cells": 127, "mean_from_the_stack_with_no_layer": -0.503}, "r2SCAN": {"vacuum_step_hafnia_less_silica_eV": -0.683, "slab_gap_eV": 3.297, "highest_filled_state_shares": {"O": 0.94, "Si": 0.0, "Hf": 0.05, "Te": 0.01, "Dy": 0.0}, "lowest_empty_state_shares": {"O": 0.47, "Si": 0.03, "Hf": 0.0, "Te": 0.48, "Dy": 0.01}, "threshold_shift_V": -0.74, "largest_force_left_eV_per_angstrom": 0.106, "dopants": {"Dy": {"effective_coordination_number": 5.71, "oxygen_bond_angstrom": 2.259, "share_of_its_oxygens_on_Si": 0.36, "share_of_its_oxygens_on_Hf": 0.36}, "Te": {"effective_coordination_number": 3.11, "oxygen_bond_angstrom": 1.894, "share_of_its_oxygens_on_Si": 0.37, "share_of_its_oxygens_on_Hf": 0.42}}, "Si_O_Si_bridges": 39, "oxygens_on_one_Si": 18, "O_O_bonds": 0}, "structure_from_the_learned_potentials": {"cell_angstrom": [10.5, 10.5, 30.0], "elements": "O O Si O O O O O O Si Si O Si Si Si O O O Si O O O Si O O O Si Si O O Si O O O Si O Si O O Si O O O O O Si O Si O Si Si O O Si Si Si O O O O O Si O O O O Si Si O O O O Hf Hf O Hf O O Hf O Hf O O Hf Hf O Hf O Hf O O O O O O Hf O O O O O Hf O Hf O O Hf Hf O O Hf O O O O O O O O O Hf O O O O Hf O O Hf Hf Hf O O Hf O Hf Hf O O O O O Hf O O O O O O Te Dy O Te Te Te Dy O O O O Te O O O O O Te", "tags": "10000100011111010100010000011110100100011101110110011100100100010010101011121212111122212122221111112211112121212221212212112212111122222222112211111111111111111111111", "positions_angstrom": [[5.449, 4.497, 10.212], [2.27, 1.735, 8.433], [4.449, 5.534, 6.235], [8.019, 7.15, 5.242], [8.524, 3.012, 6.467], [2.897, 7.49, 9.692], [5.318, 6.712, 5.494], [0.569, 9.319, 8.683], [6.514, 10.289, 7.733], [1.629, 2.006, 9.899], [9.089, 3.987, 15.269], [4.416, 6.516, 11.76], [8.213, 2.447, 12.551], [6.737, 2.139, 20.163], [6.81, 8.898, 8.55], [5.491, 8.637, 9.464], [5.598, 1.404, 5.87], [8.303, 9.051, 9.219], [6.651, 0.181, 6.135], [6.735, 7.722, 7.44], [9.37, 0.597, 7.886], [6.207, 5.133, 13.607], [8.494, 4.187, 7.58], [1.124, 5.967, 8.358], [9.398, 8.479, 6.933], [2.342, 7.92, 7.211], [1.857, 1.486, 6.845], [9.983, 2.979, 10.071], [2.652, 1.449, 11.062], [10.303, 7.512, 16.339], [1.256, 2.484, 15.056], [7.057, 4.287, 8.28], [2.991, 5.006, 10.151], [2.818, 5.676, 6.141], [5.484, 4.293, 8.625], [0.316, 6.631, 13.814], [4.62, 2.615, 6.368], [8.17, 0.663, 5.698], [8.886, 5.684, 7.163], [4.851, 7.984, 12.368], [3.907, 9.062, 11.433], [4.36, 8.122, 13.883], [1.88, 10.378, 6.613], [4.019, 3.933, 12.325], [8.913, 3.189, 11.246], [1.957, 6.165, 9.754], [4.791, 5.529, 7.83], [9.647, 7.035, 14.954], [6.387, 8.266, 12.096], [1.972, 9.331, 7.846], [1.638, 6.504, 6.892], [0.835, 6.374, 10.954], [0.086, 1.41, 10.049], [4.258, 5.042, 11.16], [9.27, 1.555, 6.563], [6.573, 7.714, 5.82], [10.168, 8.723, 11.982], [0.367, 1.914, 6.286], [4.869, 4.063, 5.635], [2.684, 3.072, 15.554], [4.868, 2.918, 7.969], [9.285, 6.987, 6.281], [3.149, 9.836, 8.838], [0.891, 1.073, 15.777], [9.59, 3.572, 8.608], [6.321, 9.27, 5.348], [3.908, 8.767, 9.828], [9.541, 9.507, 8.189], [6.575, 2.611, 12.401], [3.066, 2.214, 6.048], [1.041, 3.516, 10.243], [0.346, 6.641, 5.89], [4.927, 4.907, 20.353], [8.299, 5.044, 20.426], [1.355, 6.846, 18.686], [3.152, 0.716, 23.22], [6.94, 0.757, 21.014], [8.401, 9.808, 22.742], [4.56, 9.011, 20.776], [6.65, 7.402, 24.755], [1.791, 10.482, 17.186], [0.169, 3.633, 15.406], [10.19, 5.701, 21.154], [6.458, 3.49, 17.364], [10.151, 5.963, 23.232], [3.147, 4.589, 24.705], [8.404, 3.299, 24.328], [6.379, 9.878, 16.873], [4.902, 8.55, 24.326], [10.075, 0.461, 21.036], [1.402, 7.08, 22.939], [4.9, 1.834, 22.935], [4.902, 7.082, 22.937], [3.149, 9.84, 24.688], [2.894, 5.638, 16.386], [8.534, 9.567, 20.67], [8.034, 3.078, 20.326], [3.349, 0.354, 20.981], [6.457, 1.765, 18.589], [4.329, 3.019, 17.686], [10.15, 7.402, 24.754], [3.151, 5.963, 23.232], [2.616, 8.722, 16.681], [1.361, 6.748, 20.672], [4.968, 9.971, 19.096], [2.086, 1.064, 18.952], [6.65, 5.966, 23.229], [4.147, 1.272, 18.911], [10.155, 2.149, 24.748], [4.74, 7.443, 19.265], [8.401, 8.553, 24.326], [10.272, 8.36, 20.568], [8.406, 4.558, 22.749], [1.405, 1.833, 22.93], [1.397, 9.805, 22.741], [5.191, 2.819, 20.42], [6.654, 9.845, 24.698], [2.559, 8.461, 20.605], [4.907, 9.806, 22.742], [10.156, 4.592, 24.706], [1.328, 10.141, 20.412], [3.151, 2.146, 24.755], [6.681, 8.63, 20.527], [8.59, 3.239, 13.928], [4.897, 4.556, 22.749], [4.901, 3.299, 24.33], [3.618, 5.176, 18.752], [6.652, 4.592, 24.7], [3.272, 7.086, 17.75], [6.42, 8.438, 18.361], [9.924, 7.727, 18.269], [3.141, 5.857, 21.141], [8.4, 7.082, 22.937], [10.153, 0.714, 23.222], [6.651, 2.152, 24.751], [1.402, 8.549, 24.326], [6.651, 0.716, 23.223], [3.154, 7.4, 24.758], [10.151, 9.843, 24.697], [8.403, 1.833, 22.935], [0.645, 9.538, 18.53], [5.737, 5.006, 16.247], [1.404, 3.298, 24.328], [1.402, 4.554, 22.746], [1.283, 2.221, 13.419], [8.87, 5.598, 15.127], [6.584, 10.183, 14.319], [7.41, 7.146, 17.107], [8.99, 6.156, 18.951], [5.373, 3.502, 13.64], [4.492, 9.655, 15.401], [6.588, 5.827, 21.156], [2.701, 4.016, 17.34], [1.07, 7.626, 12.39], [2.032, 0.61, 12.686], [8.082, 9.328, 12.7], [3.701, 0.569, 17.048], [8.399, 9.115, 18.672], [3.475, 0.537, 13.805], [4.996, 7.674, 16.647], [7.456, 0.497, 15.775], [8.638, 8.127, 14.4], [6.26, 1.932, 15.828], [6.472, 4.684, 18.973], [8.302, 3.539, 16.594], [8.633, 0.921, 12.651], [6.355, 6.643, 15.565]]}, "structure_after_r2SCAN": {"cell_angstrom": [10.5, 10.5, 30.0], "elements": "O O Si O O O O O O Si Si O Si Si Si O O O Si O O O Si O O O Si Si O O Si O O O Si O Si O O Si O O O O O Si O Si O Si Si O O Si Si Si O O O O O Si O O O O Si Si O O O O Hf Hf O Hf O O Hf O Hf O O Hf Hf O Hf O Hf O O O O O O Hf O O O O O Hf O Hf O O Hf Hf O O Hf O O O O O O O O O Hf O O O O Hf O O Hf Hf Hf O O Hf O Hf Hf O O O O O Hf O O O O O O Te Dy O Te Te Te Dy O O O O Te O O O O O Te", "tags": "10000100011111010100010000011110100100011101110110011100100100010010101011121212111122212122221111112211112121212221212212112212111122222222112211111111111111111111111", "positions_angstrom": [[5.465, 4.516, 10.206], [2.27, 1.735, 8.433], [4.449, 5.534, 6.235], [8.019, 7.15, 5.242], [8.524, 3.012, 6.467], [2.873, 7.515, 9.707], [5.318, 6.712, 5.494], [0.569, 9.319, 8.683], [6.514, 10.289, 7.733], [1.647, 2.004, 9.905], [9.26, 4.059, 15.224], [4.482, 6.575, 11.736], [8.288, 2.502, 12.55], [7.004, 2.172, 20.099], [6.81, 8.898, 8.55], [5.483, 8.617, 9.437], [5.598, 1.404, 5.87], [8.303, 9.056, 9.212], [6.651, 0.181, 6.135], [6.735, 7.722, 7.44], [9.37, 0.597, 7.886], [6.334, 5.212, 13.496], [8.494, 4.187, 7.58], [1.124, 5.967, 8.358], [9.398, 8.479, 6.933], [2.342, 7.92, 7.211], [1.857, 1.486, 6.845], [10.018, 2.994, 10.063], [2.696, 1.449, 11.037], [10.515, 7.538, 16.29], [1.456, 2.58, 15.033], [7.057, 4.287, 8.28], [3.02, 5.043, 10.174], [2.818, 5.676, 6.141], [5.484, 4.293, 8.625], [0.474, 6.718, 13.758], [4.62, 2.615, 6.368], [8.17, 0.663, 5.698], [8.886, 5.684, 7.163], [4.927, 8.046, 12.345], [3.947, 9.104, 11.416], [4.449, 8.208, 13.857], [1.88, 10.378, 6.613], [4.095, 3.989, 12.35], [8.956, 3.242, 11.232], [1.958, 6.169, 9.76], [4.791, 5.529, 7.83], [9.825, 7.104, 14.908], [6.455, 8.354, 12.05], [1.972, 9.331, 7.846], [1.638, 6.504, 6.892], [0.846, 6.382, 10.958], [0.101, 1.421, 10.056], [4.301, 5.089, 11.17], [9.27, 1.555, 6.563], [6.573, 7.714, 5.82], [10.23, 8.761, 11.874], [0.367, 1.914, 6.286], [4.869, 4.063, 5.635], [2.868, 3.171, 15.559], [4.868, 2.918, 7.969], [9.285, 6.987, 6.281], [3.149, 9.836, 8.838], [1.118, 1.144, 15.725], [9.59, 3.572, 8.608], [6.321, 9.27, 5.348], [3.912, 8.774, 9.824], [9.541, 9.507, 8.189], [6.651, 2.658, 12.427], [3.066, 2.214, 6.048], [1.078, 3.527, 10.217], [0.346, 6.641, 5.89], [5.204, 4.961, 20.31], [8.59, 5.068, 20.382], [1.612, 6.879, 18.647], [3.436, 0.722, 23.172], [7.202, 0.794, 20.954], [8.686, 9.814, 22.694], [4.831, 9.042, 20.732], [6.935, 7.409, 24.707], [2.021, 10.566, 17.159], [0.34, 3.706, 15.344], [10.474, 5.716, 21.097], [6.652, 3.546, 17.312], [10.436, 5.97, 23.184], [3.432, 4.596, 24.657], [8.689, 3.305, 24.28], [6.635, 9.929, 16.822], [5.187, 8.557, 24.278], [10.348, 0.479, 20.989], [1.687, 7.086, 22.891], [5.185, 1.84, 22.887], [5.186, 7.088, 22.889], [3.434, 9.846, 24.64], [3.126, 5.699, 16.371], [8.827, 9.584, 20.634], [8.308, 3.105, 20.238], [3.636, 0.375, 20.934], [6.702, 1.804, 18.525], [4.538, 3.075, 17.655], [10.434, 7.408, 24.706], [3.436, 5.969, 23.184], [2.845, 8.807, 16.662], [1.637, 6.776, 20.636], [5.233, 9.999, 19.04], [2.34, 1.11, 18.928], [6.935, 5.972, 23.181], [4.404, 1.303, 18.877], [10.44, 2.155, 24.7], [5.023, 7.472, 19.217], [8.686, 8.56, 24.278], [10.557, 8.383, 20.529], [8.691, 4.564, 22.701], [1.69, 1.84, 22.882], [1.682, 9.812, 22.693], [5.469, 2.863, 20.373], [6.938, 9.852, 24.65], [2.834, 8.49, 20.522], [5.192, 9.813, 22.694], [10.441, 4.598, 24.658], [1.604, 10.176, 20.374], [3.436, 2.152, 24.707], [6.951, 8.67, 20.473], [8.707, 3.302, 13.909], [5.182, 4.562, 22.701], [5.186, 3.305, 24.282], [3.88, 5.24, 18.694], [6.937, 4.599, 24.652], [3.522, 7.159, 17.707], [6.694, 8.504, 18.34], [10.208, 7.769, 18.228], [3.426, 5.894, 21.093], [8.685, 7.089, 22.889], [10.438, 0.721, 23.174], [6.936, 2.158, 24.703], [1.686, 8.556, 24.278], [6.936, 0.723, 23.175], [3.439, 7.406, 24.71], [10.436, 9.85, 24.649], [8.688, 1.84, 22.887], [0.898, 9.59, 18.493], [5.95, 5.063, 16.162], [1.689, 3.304, 24.28], [1.686, 4.56, 22.698], [1.518, 2.312, 13.4], [9.034, 5.669, 15.061], [6.755, 10.225, 14.287], [7.604, 7.165, 17.061], [9.228, 6.235, 18.921], [5.486, 3.612, 13.637], [4.702, 9.743, 15.366], [6.88, 5.842, 21.104], [2.92, 4.097, 17.345], [1.146, 7.708, 12.305], [2.222, 0.671, 12.733], [8.193, 9.37, 12.66], [3.931, 0.636, 17.009], [8.675, 9.152, 18.626], [3.739, 0.66, 13.741], [5.208, 7.745, 16.568], [7.656, 0.553, 15.704], [8.834, 8.232, 14.383], [6.464, 1.975, 15.774], [6.723, 4.723, 18.909], [8.503, 3.606, 16.562], [8.722, 0.98, 12.652], [6.561, 6.717, 15.534]]}, "notes_on_the_results": {"known_limit": "Where our DFT code holds a lanthanide's 4f shell in the core, it uses pslibrary's PAW files with an added f projector. That projector was set by agreement with VASP, so a repeat in VASP isn't wholly independent. "}, "run_times": ["melt and quench of 2 cells with the learned potential PET-MAD, 64 runs (167 atoms): 2,079 to 9,464 s each on 4 vCPUs (AMD EPYC, Intel Xeon).", "r²SCAN relaxation in our DFT code, 127 runs (167 atoms): 166 to 764 s each on 16 vCPUs (AMD EPYC, Intel Xeon).", "HSE06 single point in our DFT code, 4 runs (167 atoms): 463 to 773 s each on 16 vCPUs (AMD EPYC)."]}